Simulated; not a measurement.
{"formula": "Er2NiAs2", "space_group": "P6_3/mmc", "property": "surface energy and work function", "of": {"face": "(0 0 0 1)", "termination": "half a plane of As, with Er at 1.65 Å beneath it as cut"}, "method": {"name": "r²SCAN on a slab", "program": "our DFT code"}, "notes": ["The cut leaves half of one plane on each side, and a face that ends in a whole plane can have very different values.", "The cut breaks 21.1 Er–As (2.86 Å) bonds per nm², for the two new faces together.", "The slab is bare and stoichiometric. A learned potential (PET-OMat) chose its cut and starting positions, from which r²SCAN relaxed it, with its middle held.", "The remaining notes are on the crystal's structure and ground state.", "Er is calculated as trivalent, with its 4f electrons held in the core, so their moment and levels are left out. Its PAW file is pslibrary's, regenerated with an added f projector that was set by agreement with VASP."], "caution": "Some of these results are doubtful; see the notes after them.", "structure": {"cell": {"a": 4.049, "c": 14.034}, "sites": [["Er", "4f", "1/3", "2/3", 0.6175], ["Ni", "2b", 0, 0, 0.25], ["As", "2a", 0, 0, 0], ["As", "2c", "1/3", "2/3", 0.25]], "relaxed_in": "r²SCAN", "starting_structure": "a calculated one from the Materials Project", "slab": {"atoms": 20, "thickness_A": 14.0, "surface_cell": {"a": 4.05, "b": 7.01, "gamma": 90.0}}}, "values": {"surface_energy_J_per_m2": null, "work_function_eV": null}, "ground_state": {"method": "r²SCAN", "program": "our DFT code", "energy_above_hull_meV_per_atom": 27, "magnetic_order_without_4f_moments": "none"}, "notes_on_the_results": {"notes": ["More than 3.5 Å below the face, neighbouring atoms move 0.5 Å against each other as the slab relaxes, so it may no longer be a piece of this crystal. So its figures are unreliable, and none is given as a value."], "on_the_method": {"known_error": "None applies, since it gives no value."}}, "run_times": {"this_property": ["The learned potential PET-OMat, first guess at the structure, which DFT may not use (10 atoms): 10 s on 4 vCPUs (AMD EPYC).", "The learned potential PET-OMat, screening and relaxations of candidate slabs, 3 runs (at most 112 atoms): from 37 s (1 face) to 4.7 min (14 faces) on 16 vCPUs, summing to 7.2 min.", "Our DFT code, r²SCAN relaxation in a fixed cell, 4 runs (cell with vacuum): from 20 s (10 atoms, 81 k-points, 4 steps) to 5.6 min (60 atoms, 15 k-points, 6 steps) on 16 vCPUs (Intel Xeon), summing to 9.8 min.", "Our DFT code, r²SCAN single point, 5 runs: from 26 s (20 atoms, 112 k-points, cell with vacuum) to 3.8 min (60 atoms, 28 k-points, cell with vacuum) on 16 vCPUs, summing to 9.6 min.", "Our DFT code, r²SCAN single point, 3 runs (10 atoms): from 33 s (980 k-points) to 4.1 min (1,134 k-points) on 4 vCPUs (Intel Xeon), summing to 5.7 min.", "Together these used 7.5 vCPU-hours.", "These runs were for 4 cuts of its faces together."]}}